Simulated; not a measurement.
{"formula": "BiCmV2O8", "space_group": "I-4m2", "property": "electric field gradients and quadrupole couplings", "method": {"name": "r²SCAN", "program": "dft", "known_error": "In our tests on 74 crystals, none a known magnet or with a U, 83 quadrupole couplings lay typically 10% from the measured ones, but small ones can be far off, and in four salts with nearly degenerate d orbitals Fe's Mössbauer splittings were mostly 1.6 to 3 times too large."}, "notes": ["The gradients are for atoms at rest. Vzz is the tensor's principal value of largest size. A coupling is the size of eQVzz/h, for the isotope's tabulated quadrupole moment Q (Stone, IAEA, INDC(NDS)-0833, 2021, and for Bi arXiv:2503.19488). A site's number counts its element's sites in the structure's order. The gradients are calculated with harder PAW data than usual, which can change the gradients at elements other than Bi by about a tenth.", "Spin–orbit coupling is left out, which can move the gradients at and beside Bi and Cm. In our tests it moved some heavy elements' by next to nothing, and Bi's in Bi₂Se₃ by over half.", "The gradients are those of the magnetic state, whose order, uneven filling of the orbitals or slight distortion can give a site a gradient or an asymmetry that the structure's symmetry forbids. Where it makes a site's atoms differ, the largest is given. An NQR line leaves out the hyperfine field of that order, which would split it.", "The remaining notes are on the crystal's structure and ground state.", "Nearly all the compounds of Cm from which the hull is built are copies of like elements' compounds, so a missing competing phase is likelier than usual.", "With spin–orbit coupling a gap in r²SCAN is usually too narrow, so it needn't be nearer the real one than the gap without.", "r²SCAN can choose the wrong magnetic order, or give one to a crystal that really has none."], "caution": "The crystal's structure or ground state is in some doubt; see the notes after the results.", "structure": {"cell": {"a": 7.305, "c": 6.425}, "sites": [["Bi", "2a", 0, 0, 0], ["Cm", "2c", 0, 0.5, 0.25], ["V", "2b", 0, 0, 0.5], ["V", "2d", 0, 0.5, 0.75], ["O", "8i", 0.1812, 0, 0.6692], ["O", "8i", 0.3196, 0, 0.0802]], "relaxed_in": "r²SCAN", "starting_structure": "a calculated one, made by putting other elements into a structure from the Materials Project or the Crystallography Open Database, with its cell estimated from like compounds, by learned potentials and a fit to DFT's volumes"}, "values": {"sites": {"Bi": {"Vzz_1e21_V_per_m2": 8.9, "asymmetry": 0.0, "Vzz_axis": "along c", "isotope": "209Bi", "quadrupole_coupling_size_MHz": 90.8, "highest_NQR_line_MHz": 15.1}, "Cm": {"Vzz_1e21_V_per_m2": null}, "V1": {"Vzz_1e21_V_per_m2": -3.68, "asymmetry": 0.0, "isotope": "51V", "quadrupole_coupling_size_MHz": 4.63, "highest_NQR_line_MHz": 0.992}, "V2": {"Vzz_1e21_V_per_m2": -3.47, "asymmetry": 0.0, "isotope": "51V", "quadrupole_coupling_size_MHz": 4.36, "highest_NQR_line_MHz": 0.934}, "O1": {"Vzz_1e21_V_per_m2": -2.4, "asymmetry": 0.52, "isotope": "17O", "quadrupole_coupling_size_MHz": 1.48, "highest_NQR_line_MHz": 0.424}, "O2": {"Vzz_1e21_V_per_m2": 3.0, "asymmetry": 0.73, "isotope": "17O", "quadrupole_coupling_size_MHz": 1.86, "highest_NQR_line_MHz": 0.513}}}, "ground_state": {"method": "r²SCAN", "program": "dft", "energy_above_hull_meV_per_atom": 2, "magnetic_order": "ferromagnetic", "kind_of_order_is_decided_in_this_method": false}, "notes_on_the_results": {"notes": ["In 10²¹ V/m², Vzz comes out as +10.6 (asymmetry 0.00) at Cm. That isn't given as a value, since the f shell may be partly filled, and this calculation can't be relied on for which of its orbitals are filled.", "By Löwdin's projections, Bi's p orbital along the axis of Vzz holds 0.46 electrons, and the two across it 0.48 each on average. These counts move charge from anions to cations, so they compare only between sites with like neighbours, and to about 0.03 electron. In our tests an imbalance of under 0.2 electron followed the gradient poorly.", "The remaining notes are on the crystal's structure and ground state.", "The magnetic order is undecided, since the lowest states are too close to rank with confidence.", "The gap depends on the order: in r²SCAN and on the same k-points, another state, with opposed spins and no net moment, has a gap that is 0.17 eV wider.", "Without spin–orbit coupling, a wide gap in r²SCAN of an oxide of Bi is typically within about 10% of the measured edge of absorption."]}, "run_times": {"this_property": ["r²SCAN single point with electric field gradients (12 atoms, 256 k-points, spin-polarised, 800 eV cutoff): 72 s on 4 vCPUs (AMD EPYC).", "r²SCAN single point (12 atoms, 256 k-points, spin-polarised): 38 s on 4 vCPUs (AMD EPYC).", "Together these used 7.3 vCPU-minutes."]}}